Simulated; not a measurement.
{"formula": "La3Ir2Si4", "space_group": "C2/m", "property": "Mössbauer parameters", "of": {"nucleus": "193Ir"}, "method": {"name": "r²SCAN", "program": "dft", "known_error": "These runs use's own PAW data, which differ from the ground state's."}, "notes": ["Spin–orbit coupling is left out, which can move the gradients at and beside Ir. In our tests it moved some heavy elements' by next to nothing, and Bi's in Bi₂Se₃ by over half."], "structure": {"cell": {"a": 11.668, "b": 4.05, "c": 8.469, "beta": 98.49}, "sites": [["La", "2a", 0, 0, 0], ["La", "4i", 0.333, 0, 0.3409], ["Ir", "4i", 0.3947, 0, 0.7269], ["Si", "4i", 0.0503, 0, 0.3835], ["Si", "4i", 0.2728, 0, 0.9297]], "relaxed_in": "r²SCAN", "starting_structure": "a calculated one from the Alexandria database"}, "values": {"sites": {"Ir": {"isomer_shift_mm_per_s": 1.11, "quadrupole_splitting_mm_per_s": 4.98, "Vzz_1e21_V_per_m2": 29.5, "asymmetry": 0.77, "Vzz_axis": "at 86° to its shortest bond (to Si)"}}}, "ground_state": {"method": "r²SCAN", "program": "dft", "energy_above_hull_meV_per_atom": 51, "magnetic_order": "none"}, "notes_on_the_results": {"notes": ["The parameters are for atoms at rest. Velocities are for the γ ray of 73 keV. The splitting has the sign of eQVzz, for the ground level's tabulated quadrupole moment Q of +751 mb (Stone, IAEA, INDC(NDS)-0833, 2021).", "By Löwdin's projections in the DFT code, Ir's d orbitals hold 8.13 electrons, and dxy + dx²−y² − (dxz + dyz)/2 − dz² is −0.15, with z along the axis of Vzz. These counts move charge from anions to cations, so they compare only between sites with like neighbours, and to about 0.03 electron. A positive imbalance makes Vzz more positive, but uneven p orbitals, which aren't counted, often outweigh it.", "The isomer shift is against Ir metal, from the density at the nucleus by a straight line that is fitted to the measured shifts of 7 sites. So few sites make the known error itself unsure, and five of them are complex ions, which we calculated in salts of our own choice."]}, "run_times": {"this_property": ["r²SCAN single point with electric field gradients (9 atoms, 2,160 k-points): 52 s on 16 vCPUs (Intel Xeon).", "r²SCAN single point with electric field gradients on a coarser k-mesh as a check (9 atoms, 1,024 k-points): 2.1 min on 4 vCPUs (Intel Xeon).", "r²SCAN single point (9 atoms, 480 k-points): 13 s on 16 vCPUs (AMD EPYC).", "Together these used 26 vCPU-minutes."]}}